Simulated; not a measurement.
{"formula": "Ba6Ge2I3Cl", "space_group": "C2/m", "property": "electric field gradients and quadrupole couplings", "method": {"name": "r²SCAN+rVV10", "program": "dft", "known_error": "In our tests on 74 crystals, 83 quadrupole couplings of various elements lay typically 10% from the measured ones, and within 25% four times in five, though small ones can be far off."}, "notes": ["The gradients are for atoms at rest. Vzz is the tensor's principal value of largest size. A coupling is the size of eQVzz/h, for the isotope's tabulated quadrupole moment Q (Stone, IAEA, INDC(NDS)-0833, 2021). A site's number counts its element's sites in the structure's order.", "Spin–orbit coupling is left out, which can move the gradients at and beside I. In our tests it moved some heavy elements' by next to nothing, and Bi's in Bi₂Se₃ by over half."], "caution": "The crystal's structure or ground state is in some doubt; see the notes after the results.", "structure": {"cell": {"a": 21.7, "b": 4.859, "c": 9.844, "beta": 106.99}, "sites": [["Ba", "4i", 0.1641, 0, 0.6064], ["Ba", "4i", 0.1769, 0, 0.054], ["Ba", "4i", 0.4879, 0, 0.2643], ["Ge", "4i", 0.3412, 0, 0.1848], ["I", "2a", 0, 0, 0], ["I", "4i", 0.3381, 0, 0.6744], ["Cl", "2c", 0, 0, 0.5]], "relaxed_in": "r²SCAN+rVV10", "starting_structure": "a calculated one from the Alexandria database"}, "values": {"sites": {"Ba1": {"Vzz_1e21_V_per_m2": 11.2, "asymmetry": 0.64, "isotope": "137Ba", "quadrupole_coupling_size_MHz": 63.7, "highest_NQR_line_MHz": 34.0}, "Ba2": {"Vzz_1e21_V_per_m2": 6.14, "asymmetry": 0.5, "isotope": "137Ba", "quadrupole_coupling_size_MHz": 35.0, "highest_NQR_line_MHz": 18.2}, "Ba3": {"Vzz_1e21_V_per_m2": -11.8, "asymmetry": 0.02, "isotope": "137Ba", "quadrupole_coupling_size_MHz": 67.5, "highest_NQR_line_MHz": 33.8}, "Ge": {"Vzz_1e21_V_per_m2": 2.24, "asymmetry": 0.57, "isotope": "73Ge", "quadrupole_coupling_size_MHz": 10.6, "highest_NQR_line_MHz": 1.72}, "I1": {"Vzz_1e21_V_per_m2": -7.03, "asymmetry": 0.73, "isotope": "127I", "quadrupole_coupling_size_MHz": 117, "highest_NQR_line_MHz": 32.3}, "I2": {"Vzz_1e21_V_per_m2": -4.16, "asymmetry": 0.4, "isotope": "127I", "quadrupole_coupling_size_MHz": 69.2, "highest_NQR_line_MHz": 20.2}, "Cl": {"Vzz_1e21_V_per_m2": -2.14, "asymmetry": 0.18, "Vzz_axis": "at 71° to its shortest bond (to Ba)", "isotope": "35Cl", "quadrupole_coupling_size_MHz": 4.22, "highest_NQR_line_MHz": 2.12}}}, "ground_state": {"method": "r²SCAN+rVV10", "program": "dft", "energy_above_hull_meV_per_atom": 42, "magnetic_order": "none"}, "notes_on_the_results": {"notes": ["By Löwdin's projections, Cl's p orbital along the axis of Vzz holds 1.83 electrons, and the two across it 1.82 each on average. These counts move charge from anions to cations, so they compare only between sites with like neighbours, and to about 0.03 electron. In our tests an imbalance of under 0.2 electron followed the gradient poorly.", "At Ba1, Ba2, Ba3, Ge, I1 and I2, a coarser mesh of k-points may change the gradient by up to a quarter, or by 0.04 × 10²¹ V/m² where it is small.", "The remaining notes are on the crystal's structure and ground state.", "The ground state's bands, in r²SCAN+rVV10, touch or overlap only slightly, and that functional can close a real gap."]}, "run_times": {"this_property": ["r²SCAN+rVV10 single point with electric field gradients, 2 runs (12 atoms): 24 s (200 k-points) and 44 s (441 k-points) on 16 vCPUs (Intel Xeon).", "r²SCAN+rVV10 single point (12 atoms, 200 k-points): 42 s on 16 vCPUs (Intel Xeon).", "Together these used 29 vCPU-minutes."]}}